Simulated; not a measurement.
{"material": "amorphous Ge₂₁Te₇₉", "nominal_atomic_percent": {"Ge": 21.0, "Te": 79.0}, "how_its_cells_were_made": "A learned potential (a NEP) cooled 6 melts of about 100 atoms (starting temperature 1200 K) at 0.7 K/ps, under 0.3 GPa, and another, PET-MAD, annealed them. VASP, in r²SCAN+rVV10 without spin, then relaxed each glass's atoms and volume at 0 K. The melts were cooled under a load, which was chosen to bring six trial glasses near their measured densities. So fast a quench leaves more disorder than a real glass has, and the composition may really crystallise or unmix.", "cell": "Number 6 of 6. One cell's values scatter about the glass's.", "atoms_in_the_cell": {"Ge": 21, "Te": 79}, "structure": {"method": "A learned potential's quench, last relaxed in r²SCAN+rVV10 by our DFT code.", "cubic_cell_side_angstrom": 15.3, "positions_angstrom": {"Ge": [[0.91, 2.43, 14.09], [2.55, 2.47, 8.41], [8.68, 3.77, 3.37], [3.95, 14.87, 7.23], [11.08, 0.91, 8.85], [10.62, 2.78, 0.76], [4.74, 14.87, 1.25], [4.45, 7.57, 1.33], [14.3, 3.1, 4.26], [5.81, 13.8, 8.48], [13.8, 9.84, 6.86], [9.41, 14.16, 6.74], [0.65, 10.7, 3.58], [13.8, 4.96, 12.09], [2.73, 8.72, 13.45], [10.46, 14.48, 12.18], [2.35, 0.45, 4.32], [2.04, 8.67, 6.33], [5.54, 6.92, 5.41], [8.17, 7.64, 2.48], [10.26, 6.3, 11.28]], "Te": [[3.95, 12.39, 1.68], [11.26, 5.37, 1.13], [1.24, 4.35, 5.25], [6.98, 9.54, 13.92], [3.41, 13.48, 5.1], [0.69, 4.2, 8.04], [3.76, 11.11, 13.32], [4.32, 3.74, 9.86], [3.71, 2.02, 6.06], [4.84, 12.26, 10.39], [6.63, 9.29, 5.12], [4.23, 9.84, 9.23], [7.32, 8.65, 10.28], [13.61, 12.6, 1.2], [0.38, 8.61, 12.2], [12.28, 1.06, 14.88], [4.6, 5.71, 3.2], [13.67, 0.29, 2.27], [3.38, 3.32, 14.44], [14.99, 2.61, 11.77], [7.41, 5.52, 6.64], [8.1, 12.68, 2.55], [14.77, 3.84, 0.48], [7.2, 4.34, 1.26], [11.13, 8.62, 12.1], [8.1, 8.33, 7.66], [1.93, 10.83, 7.92], [11.0, 9.24, 0.51], [1.59, 4.69, 2.1], [15.12, 6.24, 13.98], [14.37, 8.8, 2.69], [8.43, 2.79, 14.63], [10.22, 1.71, 3.1], [9.85, 9.75, 3.01], [11.62, 10.29, 9.83], [14.53, 10.47, 9.28], [2.08, 8.44, 0.67], [11.01, 5.41, 9.02], [15.03, 0.51, 4.88], [13.42, 2.01, 8.46], [10.05, 14.66, 14.74], [6.97, 0.14, 10.16], [3.01, 9.74, 4.18], [1.1, 12.84, 2.04], [10.23, 1.59, 11.25], [11.27, 9.41, 7.04], [3.78, 6.67, 12.3], [14.24, 9.97, 0.14], [7.91, 12.14, 14.01], [1.95, 15.27, 8.89], [6.61, 2.5, 8.74], [6.88, 15.29, 2.65], [4.57, 1.73, 12.54], [5.68, 6.58, 14.46], [6.11, 9.46, 2.17], [12.99, 14.19, 11.67], [3.69, 6.9, 7.29], [10.5, 5.61, 3.85], [7.28, 12.72, 6.58], [13.02, 11.58, 12.44], [8.84, 7.62, 15.0], [12.54, 3.46, 6.28], [1.36, 6.93, 10.19], [13.67, 6.2, 9.76], [5.36, 14.71, 14.0], [11.04, 13.58, 8.74], [1.52, 14.51, 12.19], [3.09, 1.54, 2.02], [1.07, 11.84, 12.54], [8.77, 12.66, 11.36], [10.74, 13.57, 2.52], [11.35, 4.66, 13.05], [0.62, 15.21, 14.74], [14.81, 11.91, 5.59], [14.95, 7.67, 5.98], [11.35, 13.35, 5.23], [6.8, 3.24, 5.01], [7.63, 6.12, 11.28], [9.27, 1.48, 7.0]]}}, "density": {"method": "The volume that VASP's r²SCAN+rVV10 gave after the learned potential's quench.", "known_error": "It was about 4% under the measured density in 32 chalcogenide glasses and films.", "g_per_cm3": 5.38}, "thermal_conductivity": {"method": "Calculated by the harmonic theory of Allen and Feldman, in r²SCAN+rVV10 without spin, by our plane-wave PAW DFT code. That relaxed the cell's atoms again at its volume, to 0.003 eV/Å, and found its force constants by perturbation theory, at 300 eV and Γ. They were interpolated to 4×4×4 wavevectors. The long-ranged forces of the Born charges are left out in this cell, where the filled and empty levels at that k-point, which may be a defect's, lie within 0.5 eV, and the levels there are smeared by 0.05 eV. A mode's diffusivity sums its couplings to the others by the heat flux, and we gave that sum's delta function a Gaussian's standard deviation of 0.26 meV, which is four spacings of the lower half of the modes. The modes have Bose–Einstein statistics, and the structure is frozen at every temperature. Anharmonicity, the long free paths of sound waves, any electrons' heat and a film's interfaces are left out.", "known_error": "It usually reads low, and it failed its check on changes. For about 35 chalcogenide glasses and films at room temperature, it gave a median of about 0.75 of the measured value, and 0.6 to 1.15 for eight in ten. Most bulk selenides read about 0.7, as did Ge₂Sb₂Te₅, the best-measured film, while one laboratory's films and two Te-rich glasses mostly read high. It followed the changes among bulk Ge–Ga–Se glasses, but among like tellurides it did worse than assuming none. Other temperatures are unchecked, and many such glasses soften or crystallise below 600 K.", "cautions": ["Some of these results are doubtful; see the notes after them."], "at_300_k_w_per_m_k": 0.124, "along_x_y_and_z_at_300_k_w_per_m_k": [0.133, 0.109, 0.129], "by_temperature_w_per_m_k": {"100 K": 0.118, "150 K": 0.121, "200 K": 0.123, "250 K": 0.123, "300 K": 0.124, "400 K": 0.124, "500 K": 0.124, "600 K": 0.124}, "notes_on_the_results": {"cautions": ["In this cell, some interpolated modes away from Γ are imaginary, and are left out."]}}, "run_times": ["r²SCAN+rVV10 relaxation, perturbation theory and Allen–Feldman sums in our DFT code (100 atoms): 3,332 s on 16 vCPUs (AMD EPYC)."]}